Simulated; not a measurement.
{"formula": "ScZr4In5", "space_group": "P4/mmm", "property": "magnetic ground state among collinear orders", "method": {"name": "r²SCAN", "program": "dft", "known_error": "On metals with no moment on V to Ni or in an f shell in our tests, it told rightly whether a magnet has a net moment or is an antiferromagnet in 4 of 7, gave moments to 7 of 18 that have no magnetic order, and made weak magnets' moments several times too large. Its competing phases and elements may have used any of our builds. Put on one zero, their energies agreed within 0.13 meV per atom in nine of ten, but about one magnetic run in fifty ended in another state."}, "notes": ["The moments are spins alone, and a site's is that within a sphere whose radius is about 0.4 of its atom's shortest bond.", "The polarisation is averaged over about 0.1 eV.", "r²SCAN can give a metal moments that are too large, or that the real one lacks, and can choose the wrong order."], "caution": "Some of these results are doubtful; see the notes after them.", "values": {"magnetic_order": "ferromagnetic", "kind_of_order_is_decided_in_this_method": false, "net_moment_μB_per_formula_unit": 0.53, "magnetisation_T": 0.028, "site_moments_μB": {"Sc": 0.43}, "spin_polarisation_at_fermi_level_percent": 7, "list_of_orders": [{"order": "spins opposed in none of the Sc–Sc pairs at 3.15 Å and all at 22.17 Å", "energy_meV_per_magnetic_atom": -0.4}, {"order": "spins opposed in none of the Sc–Sc pairs at 3.15 Å and half at 22.17 Å", "energy_meV_per_magnetic_atom": -0.1}, {"order": "parallel spins", "energy_meV_per_magnetic_atom": 0}, {"order": "spins opposed in 1/4 of the Sc–Sc pairs at 3.15 Å and none at 22.17 Å", "energy_meV_per_magnetic_atom": 19.0}]}, "structure": {"cell": {"a": 3.151, "c": 22.172}, "sites": [["Sc", "1a", 0, 0, 0], ["Zr", "2g", 0, 0, 0.2009], ["Zr", "2g", 0, 0, 0.3997], ["In", "1d", 0.5, 0.5, 0.5], ["In", "2h", 0.5, 0.5, 0.1001], ["In", "2h", 0.5, 0.5, 0.3003]], "relaxed_in": "r²SCAN", "starting_structure": "a calculated one from the Alexandria database"}, "ground_state": {"method": "r²SCAN", "program": "dft", "energy_above_hull_meV_per_atom": 0}, "notes_on_the_results": {"notes": ["By their coarse meshes of k-points, the list's energies can be several meV off.", "The magnetic order is undecided, since the lowest states are too close to rank with confidence. One of them has opposed spins and no net moment, and the values are for another.", "No state is clearly lower than this one, of those found from ten collinear starts. The list's distances and energies, per Sc, are from rougher runs with fewer k-points, on the structure relaxed from parallel spins. With the full k-points, and relaxed only where that promised a gain, the best other state lies 0.2 meV per Sc lower. That is so slight that parallel spins are shown by convention. The list leaves out further states, from +26 up."]}}